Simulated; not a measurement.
{"formula": "Sr2NiRh4As3", "space_group": "P-4m2", "property": "magnetocrystalline anisotropy and orbital moments", "method": {"name": "r²SCAN with spin–orbit coupling, in the projected form, by second variation, summed by tetrahedra", "program": "dft", "known_error": "On 20 ferromagnetic metals in our tests, given their measured structures and orders, it had the measured easy direction for 16 and the anisotropy constant within a factor of two for 10, but another order can reverse its sign. r²SCAN has no unique form for spins that can tilt. On 60 random magnets with small cells, in the DFT code but with smearing, older PAW data and coarser k-meshes, the spin–orbit part in its multicollinear form, which we trust less, differed from the projected form's by a median of 21%, and had the other sign for 6. In the projected form, second variation came within 10% of self-consistent runs for 56 of the 58 of those that had both."}, "notes": ["The anisotropy is for 0 K, and includes the dipolar energy. We haven't tested the orbital moments against measurements.", "An element's sites are numbered as they come in the structure.", "The remaining notes are on the crystal's structure and ground state.", "r²SCAN can give a metal moments that are too large, or that the real one lacks, and can choose the wrong order."], "caution": "The crystal's structure or ground state is in some doubt; see the notes after the results.", "values": {"anisotropy_constant_MJ_per_m3": -0.2, "anisotropy_energy_meV_per_magnetic_atom": -0.23, "easy_plane_at_right_angles_to": "c", "direction_is_clear_of_the_k_point_error": true, "spin_magnetisation_T": 0.06, "orbital_moments_μB": {"spins along c": {"Ni": 0.057, "Rh1": 0.005, "Rh2": 0.005, "Rh3": 0.011}, "spins along a": {"Ni": 0.08, "Rh1": 0.001, "Rh2": 0.002, "Rh3": 0.012}}}, "structure": {"cell": {"a": 4.246, "c": 10.057}, "sites": [["Sr", "2g", 0, 0.5, 0.2424], ["Ni", "1a", 0, 0, 0], ["Rh", "1c", 0.5, 0.5, 0.5], ["Rh", "1d", 0, 0, 0.5], ["Rh", "2g", 0, 0.5, 0.8789], ["As", "1b", 0.5, 0.5, 0], ["As", "2g", 0, 0.5, 0.6352]], "relaxed_in": "r²SCAN", "starting_structure": "a calculated one from the Alexandria database"}, "ground_state": {"method": "r²SCAN", "program": "dft", "energy_above_hull_meV_per_atom": 41, "magnetic_order": "ferromagnetic", "kind_of_order_is_decided_in_this_method": false}, "notes_on_the_results": {"notes": ["Spin–orbit coupling is added to the collinear state by second variation. In r²SCAN the spin moments within atomic spheres are Ni 0.75, Rh1 −0.04, Rh2 −0.06, Rh3 0.19 μB.", "The spins lie in the plane at right angles to c. Along c they cost 0.231 meV per magnetic atom more, so K = −0.204 MJ/m³, to within about 0.048 from the k-points and how they are summed.", "In meV per magnetic atom, the energy along a less that along c is made of −0.233 from spin–orbit coupling in second variation with smearing, +0.006 from removing the smearing and −0.003 from the dipolar fields between the atoms (without a sample's shape). Half the change in each element's spin–orbit energy is Sr +0.000, Ni −0.109, Rh −0.147, As +0.044. That splits what two elements cause together equally between them, and would add up to the first part if second order were exact.", "Orbital moments are means over a site's atoms, projected on orthogonalised (Löwdin) atomic orbitals, in second variation, and positive where parallel to the atom's spin.", "The anisotropy field 2|K|/M would be 8.0 T, but no field, magnetic hardness or energy product is given as a value where μ₀M is under 0.2 T.", "The dipolar part is summed over the spin density of the run without spin–orbit coupling. It leaves out each atom's field on itself, taking an atom to be all the points that lie nearest to it. With touching spheres as the atoms, it would be −0.004 meV per magnetic atom, in place of −0.003.", "In its projected form, r²SCAN sees the spin density only along the direction that is being tested, so a tilt of the spins away from that direction has no exchange field.", "The finest k-mesh has 5,832 points. The directions' energies are summed on it by tetrahedra, which have no smearing but converge more slowly with the k-mesh. The density, the spin and orbital moments and the elements' shares have a Gaussian smearing of 0.1 eV. The PAW data and the cutoff, of 528 eV, are the defaults of the DFT code.", "The remaining notes are on the crystal's structure and ground state.", "The magnetic order is undecided, since the lowest states are too close to rank with confidence."]}, "run_times": {"this_property": ["r²SCAN single point (10 atoms, 216 k-points, spin-polarised): 35 s on 4 vCPUs (Intel Xeon).", "NumPy and SciPy, dipolar sum over the spin density: 8 s on 4 vCPUs (Intel Xeon).", "r²SCAN single point with force-theorem magnetic anisotropy, continued from the converged state, 2 runs (10 atoms, 216 k-points, spin-polarised): 6.5 min (1,728-point k-mesh for the non-self-consistent bands) and 14 min (5,832-point k-mesh for the non-self-consistent bands) on 4 vCPUs (Intel Xeon).", "Together these used 85 vCPU-minutes."]}}